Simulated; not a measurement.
{"formula": "La5NiGa2", "space_group": "Pbam", "property": "surface energy and work function", "of": {"face": "(1 0 0)", "termination": "La, with La at 0.35 Å and Ga at 0.78 Å beneath it as cut"}, "method": {"name": "r²SCAN on a slab", "program": "dft", "known_error": "In our r²SCAN tests, work functions were 0.2 eV too low on average and up to 0.7 (37 faces of 16 crystals), and five elements' mean surface energies within 21% of measurement; compounds' are untested."}, "notes": ["The slab has no spin, so any moment that Ni would take up at the face is left out.", "The surface stress is rough: in our test on one face of a metal, it went from 0.8 to 1.9 N/m with the mesh and the thickness.", "The cut breaks 16.9 La–La (3.61 to 3.87 Å), 13.5 La–Ga (3.31 to 3.53 Å) and 3.4 La–Ni (3.93 Å) bonds per nm², for the two new faces together.", "The slab is bare and stoichiometric. A learned potential (PET-OMat) chose its cut and starting positions, from which r²SCAN relaxed it. A reconstruction may have been missed, and no other thickness was tried."], "values": {"surface_energy_J_per_m2": 0.8, "work_function_eV": 2.51, "tensile_surface_stress_averaged_over_directions_N_per_m": 1.1, "outer_atoms_move_out_from_slab_middle_A": {"La": 0.06}}, "structure": {"cell": {"a": 7.858, "b": 12.279, "c": 4.815}, "sites": [["La", "2a", 0, 0, 0], ["La", "4g", 0.1366, 0.2979, 0], ["La", "4h", 0.1809, 0.5801, 0.5], ["Ni", "2c", 0, 0.5, 0], ["Ga", "4h", 0.0814, 0.8366, 0.5]], "relaxed_in": "r²SCAN", "starting_structure": "a calculated one from the Alexandria database", "slab": {"atoms": 32, "thickness_A": 15.7, "surface_cell": {"a": 4.81, "b": 12.28, "gamma": 90.0}}}, "ground_state": {"method": "r²SCAN", "program": "dft", "energy_above_hull_meV_per_atom": 25, "magnetic_order": "none"}, "run_times": {"this_property": ["The learned potential PET-OMat, first guess at the structure, which DFT may not use (16 atoms): 13 s on 4 vCPUs (AMD EPYC).", "The learned potential PET-OMat, screening and relaxations of candidate slabs, 4 runs (at most 112 atoms): from 68 s (1 face) to 8.7 min (14 faces) on 16 vCPUs (AMD EPYC), summing to 14 min.", "r²SCAN relaxation in a fixed cell, 6 runs (cell with vacuum): from 84 s (32 atoms, 24 k-points, 10 steps) to 13 min (64 atoms, 12 k-points, 14 steps) on 16 vCPUs, summing to 28 min.", "r²SCAN single point, 11 runs: from 37 s (32 atoms, 252 k-points) to 4.8 min (64 atoms, 24 k-points, cell with vacuum) on 16 vCPUs, summing to 24 min.", "Together these used 18 vCPU-hours.", "These runs were for 6 cuts of its faces together."]}}